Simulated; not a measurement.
{"formula": "CoIr3", "space_group": "Cmmm", "property": "band gap", "method": {"name": "HSE06, without phonons or spin–orbit coupling", "program": "dft", "known_error": "In our tests HSE06 closed several narrow gaps, of up to 0.3 eV, and an optical one of 0.75 eV. A zero can also be false where the real crystal has a lower symmetry."}, "notes": ["The remaining notes are on the crystal's structure and ground state.", "r²SCAN puts the magnetic metals Cr, Fe and Co too low in energy beside many of their compounds, so one that has been made can seem unstable, most of all where that element is among its competing phases.", "r²SCAN can give a metal moments that are too large, or that the real one lacks, and can choose the wrong order."], "caution": "The crystal's structure or ground state is in some doubt; see the notes after the results.", "structure": {"cell": {"a": 5.351, "b": 7.556, "c": 2.688}, "sites": [["Co", "2a", 0, 0, 0], ["Ir", "2b", 0.5, 0, 0], ["Ir", "4f", 0.25, 0.25, 0.5]], "relaxed_in": "r²SCAN", "starting_structure": "a calculated one from the Alexandria database"}, "values": {"band_gap_eV": 0.0}, "ground_state": {"method": "r²SCAN", "program": "dft", "energy_above_hull_meV_per_atom": 21, "band_gap_eV": 0.0, "band_gap_with_spin_orbit_eV": 0.0, "magnetic_order": "antiferromagnetic"}, "notes_on_the_results": {"notes": ["The remaining notes are on the crystal's structure and ground state.", "Another structure of this formula, one built by analogy with a form of NiIr₃, in space group I4/mmm, lies 18 meV per atom below the crystal."]}, "run_times": {"this_property": ["HSE06 single point with band energies (8 atoms, 150 k-points, bands at 12 k-points, spin-polarised): 86 s on 16 vCPUs (Intel Xeon).", "HSE06 single point (8 atoms, 150 k-points, spin-polarised): 75 s on 16 vCPUs (Intel Xeon).", "Together these used 43 vCPU-minutes."]}}